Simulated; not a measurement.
{"formula": "In2GeTe4", "space_group": "I-42m", "property": "phonon spectrum", "method": {"name": "harmonic phonons by finite displacements in r²SCAN+rVV10", "program": "Our DFT code for the forces and phonopy 4.13 for the interpolation, with our own scripts for the force constants and sums", "known_error": "In our tests of r²SCAN, 11 of 136 crystals with a measured structure had an imaginary mode, and in 7 crystals whose lowest mode was at 20i to 73i cm⁻¹, VASP's lay within 9 cm⁻¹ of it."}, "notes": ["The force constants are from frozen waves at 4 distinct wavevectors, on a superlattice that is at least 12 Å across. The softest waves were calculated again with more k-points.", "The electrons are smeared by 0.15 eV, which weakens any anomaly that comes from the Fermi surface.", "The zone's boundary is listed only where a wave doubles the cell.", "In a metal an imaginary mode can depend on the functional: in our test on a compound without moments, one of about 70i cm⁻¹ in r²SCAN was a real 75 in PBEsol.", "The k-points can move a metal's low modes far: in our tests a denser mesh raised one by half in one metal, and made a large imaginary one real in another.", "The dispersion's lines are in the reciprocal axes of the conventional cell, and run from Γ up to the wave that doubles the primitive cell. A point with * is interpolated, which is least sure for the lowest branches, and can make a real mode imaginary. A mode with * that lies below the lowest calculated one may be the interpolation's own error.", "A negative frequency is an imaginary one.", "Wavevectors q are in the reciprocal axes of the conventional cell.", "The values leave out spin–orbit coupling."], "caution": "Some of these results are doubtful; see the notes after them.", "values": {"has_imaginary_modes": true, "most_imaginary_frequency_cm-1": -24, "most_imaginary_at": "q = (1/2, 0, 1/2)", "highest_frequency_cm-1": 186, "optical_frequencies_at_gamma_cm-1": [30, 30, 45, 58, 58, 58, 93, 120, 125, 137, 137, 142, 154, 154, 157, 157, 164, 174], "frequencies_at_zone_boundary_cm-1": {"q = (1/2, 0, 1/2)": [-24, -5, 30, 47, 48, 48, 55, 61, 62, 88, 110, 111, 138, 141, 151, 155, 155, 161, 161, 166, 169], "q = (0, 0, 1)": [-21, -21, 35, 35, 40, 41, 45, 58, 58, 104, 106, 124, 136, 136, 151, 151, 154, 160, 167, 167, 186], "q = (1/2, 1/2, 0)": [-10, 14, 22, 28, 34, 36, 37, 61, 70, 105, 114, 117, 144, 146, 149, 151, 154, 156, 160, 170, 174]}, "dispersion_cm-1": {"(ζ, 0, 0)": {"ζ = 0": [0, 0, 0, 30, 30, 45, 58, 58, 58, 93, 120, 125, 137, 137, 142, 154, 154, 157, 157, 164, 174], "ζ = 1/4*": [-18, 5, 34, 36, 37, 46, 53, 57, 62, 91, 115, 118, 138, 139, 145, 155, 157, 159, 160, 163, 169], "ζ = 1/2*": [-25, 16, 26, 45, 50, 51, 56, 60, 61, 88, 106, 114, 139, 140, 151, 154, 159, 159, 163, 164, 168], "ζ = 3/4*": [-9, 20, 26, 33, 39, 45, 51, 60, 60, 99, 104, 119, 138, 143, 147, 155, 155, 158, 165, 169, 178], "ζ = 1": [-21, -21, 35, 35, 40, 41, 45, 58, 58, 104, 106, 124, 136, 136, 151, 151, 154, 160, 167, 167, 186]}, "(ζ, ζ, 0)": {"ζ = 0": [0, 0, 0, 30, 30, 45, 58, 58, 58, 93, 120, 125, 137, 137, 142, 154, 154, 157, 157, 164, 174], "ζ = 1/8*": [-11, 11, 24, 28, 36, 44, 56, 56, 61, 92, 119, 119, 138, 140, 141, 154, 156, 159, 159, 163, 171], "ζ = 1/6*": [-12, 14, 27, 29, 40, 43, 55, 57, 60, 92, 116, 118, 139, 140, 142, 154, 157, 160, 160, 162, 170], "ζ = 1/4*": [-10, 15, 26, 31, 40, 49, 50, 55, 63, 94, 113, 118, 139, 142, 145, 154, 158, 161, 161, 163, 168], "ζ = 3/8*": [5, 14, 26, 32, 34, 37, 42, 59, 69, 101, 113, 118, 141, 146, 148, 151, 156, 158, 160, 168, 172], "ζ = 1/2": [-10, 14, 22, 28, 34, 36, 37, 61, 70, 105, 114, 117, 144, 146, 149, 151, 154, 156, 160, 170, 174]}, "(0, 0, ζ)": {"ζ = 0": [0, 0, 0, 30, 30, 45, 58, 58, 58, 93, 120, 125, 137, 137, 142, 154, 154, 157, 157, 164, 174], "ζ = 1/4*": [-9, -9, 16, 31, 31, 44, 56, 58, 58, 95, 118, 125, 136, 136, 144, 152, 152, 160, 160, 163, 176], "ζ = 1/2*": [-15, -15, 29, 33, 33, 42, 51, 58, 58, 97, 114, 125, 136, 136, 148, 151, 151, 162, 163, 163, 180], "ζ = 3/4*": [-19, -19, 35, 35, 38, 40, 47, 58, 58, 101, 110, 124, 136, 136, 151, 151, 152, 161, 166, 166, 185], "ζ = 1": [-21, -21, 35, 35, 40, 41, 45, 58, 58, 104, 106, 124, 136, 136, 151, 151, 154, 160, 167, 167, 186]}}, "density_of_states": {"bin_width_cm-1": 10, "percent_of_modes": [2, 3, 5, 7, 8, 7, 5, 0, 0, 4, 3, 7, 0, 4, 9, 15, 11, 3, 0], "percent_imaginary": 4.2}, "mean_frequency_cm-1": null, "zero_point_energy_meV_per_atom": null, "vibrational_entropy_J_per_K_mol_atoms": null, "isochoric_heat_capacity_J_per_K_mol_atoms": null}, "structure": {"cell": {"a": 6.245, "c": 12.823}, "sites": [["In", "4d", 0, 0.5, 0.25], ["Ge", "2a", 0, 0, 0], ["Te", "8i", 0.2165, 0.2165, 0.3846]], "relaxed_in": "r²SCAN+rVV10", "starting_structure": "a calculated one from the Alexandria database"}, "ground_state": {"method": "r²SCAN+rVV10", "program": "our DFT code", "energy_above_hull_meV_per_atom": 114, "magnetic_order": "none"}, "notes_on_the_results": {"notes": ["There are imaginary modes at 3 of the 4 wavevectors that were calculated. The lowest calculated mode is 24i cm⁻¹ at q = (1/2, 0, 1/2). It has 87% of its kinetic energy on Te, and moves the atoms mostly perpendicular to c. Te moves furthest. So the crystal, as calculated, would probably distort at 0 K, unless zero-point motion prevents it. Heat can make such a structure stable, which harmonic phonons can't show.", "The sums over the modes don't count as values, since they need every mode to be real. With every imaginary mode, which is 4.2% of all, taken as a real one of the same size, the sums over the zone give a mean frequency of 98 cm⁻¹, a zero-point energy of 18.3 meV per atom, and at 298 K an entropy of 50.8 and a heat capacity of 24.3 J/(K·mol of atoms). The lowest gap in the spectrum runs from 71 to 88 cm⁻¹.", "It's calculated as a metal, without LO–TO splitting, so if the real crystal has a gap, the top of each band of modes may be too low.", "The remaining notes are on the crystal's structure and ground state.", "The ground state's bands, in r²SCAN+rVV10, touch or overlap only slightly, and that functional can close a real gap."]}, "run_times": {"this_property": ["Our DFT code, r²SCAN+rVV10 single point (7 atoms, 8×8×8 k-mesh): 17 s on 4 vCPUs (AMD EPYC).", "Our DFT code, r²SCAN+rVV10 single point, 51 runs: from 13 s (7 atoms, 1,024 k-points) to 2.4 min (14 atoms, 512 k-points) on 16 vCPUs, summing to 60 min.", "phonopy, phonon spectrum and thermal properties from given force constants (7 atoms): 2 s on 4 vCPUs (AMD EPYC).", "phonopy, phonon density of states from given force constants (7 atoms): 3 s on 4 vCPUs (AMD EPYC).", "phonopy, phonon dispersion from given force constants (7 atoms): 2 s on 4 vCPUs (AMD EPYC).", "Together these used 16 vCPU-hours."]}}